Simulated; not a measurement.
{"formula": "Rb2TiF6", "space_group": "Fm-3m", "property": "Bader charges", "method": {"name": "r²SCAN, with Bader's analysis of the density", "program": "our DFT code", "known_error": "In our tests on over 100 crystals, our DFT code's and VASP's mean charges of an element differed by 0.01 e in the median, and by about 0.3 e at most, in perchlorates, where our DFT code's match a calculation with all the electrons."}, "notes": ["A Bader charge is not an oxidation state: in a salt it's usually smaller, and in an alloy it also counts how the atoms share the space.", "Our own script averages the atoms' charges, and gives any maximum of the density on a bond between two like atoms of a non-metal or metalloid to those atoms.", "The remaining notes are on the crystal's structure and ground state.", "The gap of a halide in r²SCAN is typically 25 to 35% too narrow, by our tests."], "structure": {"cell": {"a": 8.574}, "sites": [["Rb", "8c", 0.25, 0.25, 0.25], ["Ti", "4a", 0, 0, 0], ["F", "24e", 0.2182, 0, 0]], "relaxed_in": "r²SCAN", "starting_structure": "a calculated one from the Materials Cloud three-dimensional crystals database, as copied in the data set Massive Atomic Diversity"}, "values": {"mean_charges_e": {"Rb": 0.93, "Ti": 2.52, "F": -0.73}, "mean_basin_volumes_Å3": {"Rb": 25.4, "Ti": 6.4, "F": 16.2}}, "ground_state": {"method": "r²SCAN", "program": "our DFT code", "energy_above_hull_meV_per_atom": 19, "magnetic_order": "none"}, "notes_on_the_results": {"notes": ["The basins leave out 2% of the cell, where the density is under 0.001 electrons per bohr³.", "The remaining notes are on the crystal's structure and ground state.", "The crystal lies 19 meV per atom above another structure of this formula, one built by analogy with a form of Rb₂HfF₆, in space group P-3m1."]}, "run_times": {"this_property": ["Our DFT code, r²SCAN single point with Bader charges (9 atoms, 6×6×6 k-mesh): 6 s on 4 vCPUs (AMD EPYC)."]}}